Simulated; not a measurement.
{"formula": "NaBeVO4", "space_group": "I-4", "property": "band gap", "method": {"name": "HSE06, without phonons or spin–orbit coupling, but for the values that name the coupling", "program": "dft"}, "notes": ["HSE06's band edges were sought on its k-mesh, at points where the ground state's bands lie at or near their edges, and where its own levels pointed to a narrower gap. So a place that symmetry doesn't fix is usually taken from those bands, and is only rough.", "Coordinates of k are in the reciprocal axes of the conventional cell."], "values": {"band_gap_eV": 5.28, "gap_type": "indirect", "valence_top_at": "Γ", "conduction_bottom_at": "near k = (0, 0, 0.7)", "least_direct_gap_eV": 5.35, "least_direct_gap_at": "near k = (0, 0, 0.33)", "band_gap_with_spin_orbit_eV": 5.27}, "structure": {"cell": {"a": 4.905, "c": 7.45}, "sites": [["Na", "2a", 0, 0, 0], ["Be", "2c", 0, 0.5, 0.25], ["V", "2b", 0, 0, 0.5], ["O", "8g", 0.1291, 0.2585, 0.3719]], "relaxed_in": "r²SCAN", "starting_structure": "a calculated one from the Alexandria database"}, "ground_state": {"method": "r²SCAN", "program": "dft", "energy_above_hull_meV_per_atom": 15, "band_gap_eV": 4.04, "magnetic_order": "none"}, "notes_on_the_results": {"notes": ["The gap with spin–orbit coupling is HSE06's, less the 0.01 eV that the coupling takes from the gap in r²SCAN on this structure."], "on_the_method": {"known_error": "In our tests on 35 oxides of early transition metals to which it gave over 4 eV, HSE06's gap was always wider than the measured one, mostly an edge of absorption, by 1.0 eV on average."}}, "run_times": {"this_property": ["HSE06 single point with band energies (7 atoms, 4×4×4 k-mesh, bands at 3 k-points): 6 s on 16 vCPUs (Intel Xeon).", "r²SCAN+SOC single point with band energies (7 atoms, 5×5×5 k-mesh, with a search for the band edges over many further k-points): 7 s on 16 vCPUs (Intel Xeon).", "Together these used 3.5 vCPU-minutes.", "Of these, the runs added for a study of the band edges with spin–orbit coupling (methods run: r²SCAN+SOC) used 1.9 vCPU-minutes.", "A calculation may also rest on runs that weren't added for it."]}}